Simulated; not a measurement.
{"formula": "K2SnCl6", "space_group": "Fm-3m", "property": "spin–orbit splittings at the band edges", "method": {"name": "r²SCAN with spin–orbit coupling", "program": "dft", "known_error": "In our tests on 11 semiconductors with no atom heavier than tellurium, r²SCAN's split-off energies were typically 5% under the measured ones (in Carrier and Wei, arXiv:cond-mat/0403409), while its gaps are usually too narrow, and its spin splittings have had only one test against measurement (Sakano et al., arXiv:1205.3005)."}, "notes": ["The bands, and so the gap, were made self-consistent with spin–orbit coupling, with no atom moved.", "The crystal has an inversion, which with time reversal keeps every level twofold, so no band's spins are split.", "The remaining notes are on the crystal's structure and ground state.", "A real form can lie above another if it is made at high pressure or temperature. DFT can also misrank two forms, as r²SCAN puts rutile above anatase, and hcp Co above bcc.", "The gap of a halide in r²SCAN+rVV10 is typically 25 to 35% too narrow, by our tests."], "caution": "The crystal's structure or ground state is in some doubt; see the notes after the results.", "values": {"r²SCAN_gap_without_the_coupling_eV": 2.89, "r²SCAN_gap_with_the_coupling_eV": 2.87, "valence_top_at": "Γ", "conduction_bottom_at": "Γ", "valence_split_off_energy_eV": 0.069, "valence_spin_splitting_meV": 0, "valence_spin_splitting_coefficient_α_eV_Å": 0, "conduction_spin_splitting_meV": 0, "conduction_spin_splitting_coefficient_α_eV_Å": 0}, "structure": {"cell": {"a": 9.882}, "sites": [["K", "8c", 0.25, 0.25, 0.25], ["Sn", "4a", 0, 0, 0], ["Cl", "24e", 0.2465, 0, 0]], "relaxed_in": "r²SCAN+rVV10", "starting_structure": "a measured one from the Crystallography Open Database"}, "ground_state": {"method": "r²SCAN+rVV10", "program": "dft", "energy_above_hull_meV_per_atom": 6, "magnetic_order": "none"}, "notes_on_the_results": {"notes": ["Without the coupling, the valence edge at Γ is a threefold level. With it, the edge there is fourfold, counting spins, and a twofold level lies 69 meV lower, which is the split-off energy.", "Without the coupling, the conduction edge isn't a threefold level that lies clear of the other bands, so it gets no split-off energy.", "The remaining notes are on the crystal's structure and ground state.", "The crystal lies 6 meV per atom above another structure of this formula, one from the Materials Project in space group P2_1/c."]}, "run_times": {"this_property": ["r²SCAN single point, 2 runs (9 atoms): 6 s (4×4×4 k-mesh) and 8 s (6×6×6 k-mesh) on 4 vCPUs (AMD EPYC).", "r²SCAN single point with band energies, 2 runs (9 atoms, 4×4×4 k-mesh): 6 s (bands at 2 k-points) and 8 s (bands at 20 k-points) on 4 vCPUs (AMD EPYC).", "r²SCAN+SOC single point with band energies (9 atoms, 4×4×4 k-mesh, with a search for the band edges over many further k-points): 9 s on 16 vCPUs (AMD EPYC).", "Together these used 4.3 vCPU-minutes."]}}